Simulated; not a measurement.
{"material": "amorphous Zr₇₅Sr₁₉La₆ oxide", "family": "amorphous high-κ oxides", "design": {"base": "Zr", "second": "La", "second_percent": 6, "third": "Sr", "third_percent": 19, "fourth": null, "fourth_percent": 0, "nitrogen": 0}, "nominal_atomic_percent": {"La": 2.16, "O": 64.03, "Sr": 6.83, "Zr": 26.98}, "method": "One cell of this glass, which learned potentials quenched from the melt and DFT then relaxed. One cell's values scatter about the glass's. Springs kept the hot anions from pairing. So fast a quench leaves more disorder than a real glass has, and the composition may really crystallise or unmix. VASP then calculated the cells in r²SCAN+rVV10 at one k-point, without spin. A cell counts as relaxed if no force is over 0.15 eV/Å. A learned potential proposes how the ions follow a strain or a field, and directions in which it slides are pinned. That can leave one cell's modulus a fifth too high. The moduli are Voigt's averages, an upper bound. Neighbours are counted within 1.32 times the cation's usual distance to its three nearest anions, and their means are over the cations. The mean bond length averages each kind of bond's median. The formation energy is from the elements' crystals and molecules, whose runs had their own cutoff and k-meshes, with no correction. The electrons' responses are plain r²SCAN's. The spectrum is of independent electrons on a finer mesh, with the empty bands raised by HSE06's shift. Tauc's line is fitted where α is 30,000 to 200,000 per cm, and no gap is given where it ends well below the cells' lowest transitions. The index is at 633 nm, from ε∞ in a finite field, with that spectrum's dispersion.", "check_against_measurements": {"summary": "Against measurements on dense films and bulk glasses of oxides and oxynitrides, this method's mean error, and its root-mean-square error in a change, were: density 1% low and 5% (45 cases); Young's modulus 18% low and 21% (29 cases); index 1% high and 3% (34 cases); dielectric constant κ 3% low and 37% (76 cases); Tauc gap 13% low and 23% (31 cases, and 1 with no value). Over amorphous materials of all sorts, they were 1% high and 2% for 50 bond lengths, and 1% high and 13% for 53 coordination numbers. No formation energy or thermal conductivity was compared.", "properties": {"density": {"bar": "met", "least_change_taken_as_resolved": "12%"}, "Young's modulus": {"bar": "missed, with an error in a change of 21% (23% among films), against a bar of 11% and 64% for predicting no change", "least_change_taken_as_resolved": "26%"}, "refractive index": {"bar": "missed, with an error in a change of 4.1% among films, against a bar of 3.5% and 19% for predicting no change", "least_change_taken_as_resolved": "7%"}, "dielectric constant κ": {"bar": "missed, with an error in a change of 37% (45% among films), against a bar of 15% and 90% for predicting no change", "least_change_taken_as_resolved": "57%"}, "Tauc gap": {"bar": "missed, with an error in a change of 23%, against a bar of 9% and 39% for predicting no change", "least_change_taken_as_resolved": "26%"}, "mean bond length": {"bar": "missed, with an error in a change of 2.7% among films, against a bar of 2% and 22% for predicting no change", "least_change_taken_as_resolved": "4%"}, "mean coordination number": {"bar": "missed, with an error in a change of 13% (15% among films), against a bar of 10% and 69% for predicting no change", "least_change_taken_as_resolved": "17%"}}}, "known_limit": "In the comparison with measurements, five of nine films with much La or Zr had a calculated κ of 1.6 to 1.8 times the measured one, though two of LaLuO₃ had a third too little. So a rise in κ that comes from adding either may not be real.", "atoms_in_the_cell": {"La": 2, "O": 63, "Sr": 6, "Zr": 27}, "density_g_per_cm3": 5.086, "youngs_modulus_gpa": 94.438, "mean_coordination": 6.286, "mean_bond_length_angstrom": 2.23, "formation_energy_ev_per_atom": -3.597, "bulk_modulus_gpa": 93.057, "shear_modulus_gpa": 35.48, "failures": [], "structure_from_the_learned_potential": {"cubic_cell_side_angstrom": 11.157, "positions_angstrom": {"La": [[0.891, 1.013, 9.606], [8.763, 5.465, 3.753]], "O": [[8.016, 6.062, 8.047], [7.782, 0.435, 6.798], [10.231, 0.941, 4.951], [10.224, 6.996, 5.44], [4.987, 4.152, 0.534], [8.011, 8.588, 8.743], [10.139, 7.307, 2.695], [1.81, 10.115, 9.079], [2.293, 5.243, 2.378], [7.378, 0.182, 9.801], [9.171, 3.241, 9.039], [3.047, 0.198, 5.083], [5.845, 1.35, 0.896], [8.116, 3.447, 4.977], [9.156, 9.325, 3.932], [10.352, 10.666, 8.934], [2.977, 9.486, 1.632], [3.052, 2.031, 2.112], [6.076, 7.526, 10.967], [3.839, 8.93, 5.483], [10.091, 10.019, 1.437], [0.834, 1.221, 7.217], [2.436, 6.305, 4.769], [6.593, 10.22, 4.375], [8.956, 7.594, 0.221], [3.743, 4.006, 4.313], [1.624, 2.305, 4.442], [4.738, 8.021, 7.829], [4.625, 10.933, 8.526], [9.591, 9.57, 6.554], [5.868, 5.662, 9.155], [6.942, 8.489, 6.4], [8.381, 3.378, 1.484], [4.574, 10.233, 10.965], [11.082, 5.094, 0.349], [0.779, 4.28, 6.377], [5.087, 6.576, 5.152], [10.524, 7.638, 8.205], [7.582, 6.379, 5.503], [1.346, 0.071, 0.605], [7.45, 7.345, 2.96], [6.721, 9.598, 1.584], [3.53, 7.764, 10.515], [3.978, 5.629, 7.194], [1.371, 8.076, 3.134], [4.37, 6.511, 1.449], [4.918, 2.117, 5.784], [2.058, 7.949, 7.924], [6.086, 4.761, 3.21], [5.798, 2.191, 3.349], [1.033, 10.546, 3.381], [8.22, 0.698, 3.163], [0.869, 7.672, 0.488], [2.908, 4.902, 9.876], [6.288, 4.276, 6.963], [3.303, 1.529, 10.433], [11.046, 4.792, 3.422], [4.65, 8.232, 3.187], [10.962, 2.337, 0.142], [5.923, 2.663, 9.204], [4.334, 11.104, 2.952], [0.991, 9.518, 5.815], [7.942, 4.986, 10.547]], "Sr": [[3.909, 3.406, 7.874], [5.267, 10.833, 6.323], [2.221, 3.554, 0.567], [9.992, 2.864, 6.622], [10.463, 1.168, 2.329], [1.027, 6.43, 9.566]], "Zr": [[8.635, 8.648, 1.832], [0.357, 9.279, 7.793], [6.315, 3.323, 1.665], [4.477, 5.865, 10.618], [10.916, 8.5, 4.406], [0.593, 6.259, 1.95], [5.534, 0.823, 9.987], [6.383, 8.073, 4.468], [7.696, 7.012, 10.018], [0.862, 9.421, 1.425], [6.172, 3.57, 5.011], [9.613, 3.775, 11.071], [8.833, 7.573, 6.862], [8.445, 10.491, 8.404], [8.557, 10.946, 5.028], [4.082, 5.858, 3.346], [5.958, 6.393, 7.115], [3.682, 1.881, 4.035], [1.033, 0.542, 5.393], [1.5, 4.416, 4.633], [3.012, 9.612, 3.803], [7.29, 4.057, 8.806], [4.835, 8.518, 1.099], [3.308, 0.386, 0.986], [3.174, 7.247, 6.406], [3.638, 9.181, 9.096], [6.419, 0.179, 2.585]]}}, "structure_relaxed_by_dft": {"cubic_cell_side_angstrom": 11.175, "positions_angstrom": {"La": [[0.889, 1.001, 9.629], [8.767, 5.464, 3.761]], "O": [[8.045, 6.064, 8.068], [7.789, 0.428, 6.783], [10.251, 0.936, 4.942], [10.247, 6.984, 5.459], [5.008, 4.172, 0.529], [8.034, 8.59, 8.764], [10.148, 7.307, 2.709], [1.793, 10.107, 9.137], [2.299, 5.258, 2.396], [7.381, 0.185, 9.791], [9.181, 3.264, 9.039], [3.061, 0.191, 5.087], [5.862, 1.361, 0.889], [8.122, 3.453, 4.984], [9.164, 9.316, 3.948], [10.348, 10.676, 8.948], [2.981, 9.504, 1.637], [3.087, 2.046, 2.102], [6.087, 7.53, 10.992], [3.862, 8.938, 5.488], [10.112, 10.02, 1.468], [0.816, 1.159, 7.221], [2.447, 6.313, 4.779], [6.605, 10.242, 4.383], [8.969, 7.585, 0.233], [3.758, 4.009, 4.315], [1.637, 2.305, 4.445], [4.739, 8.038, 7.844], [4.613, 10.951, 8.54], [9.602, 9.581, 6.565], [5.88, 5.676, 9.16], [6.947, 8.508, 6.433], [8.406, 3.401, 1.497], [4.581, 10.262, 10.988], [11.102, 5.108, 0.351], [0.812, 4.273, 6.39], [5.099, 6.589, 5.163], [10.547, 7.668, 8.22], [7.59, 6.403, 5.521], [1.337, 0.09, 0.632], [7.453, 7.356, 2.966], [6.738, 9.614, 1.584], [3.546, 7.786, 10.546], [3.979, 5.646, 7.209], [1.364, 8.091, 3.149], [4.383, 6.527, 1.46], [4.927, 2.117, 5.791], [2.059, 7.98, 7.931], [6.099, 4.766, 3.214], [5.817, 2.193, 3.349], [1.054, 10.577, 3.386], [8.239, 0.687, 3.153], [0.874, 7.687, 0.509], [2.913, 4.934, 9.902], [6.289, 4.292, 6.968], [3.284, 1.529, 10.445], [11.068, 4.796, 3.436], [4.665, 8.257, 3.196], [10.981, 2.355, 0.122], [5.914, 2.668, 9.208], [4.345, 11.127, 2.951], [0.994, 9.525, 5.814], [7.936, 4.982, 10.565]], "Sr": [[3.894, 3.427, 7.889], [5.27, 10.85, 6.335], [2.222, 3.567, 0.57], [10.023, 2.858, 6.622], [10.476, 1.179, 2.317], [1.03, 6.476, 9.596]], "Zr": [[8.646, 8.652, 1.84], [0.355, 9.313, 7.801], [6.334, 3.335, 1.661], [4.492, 5.882, 10.641], [10.93, 8.487, 4.423], [0.592, 6.27, 1.96], [5.535, 0.829, 9.996], [6.402, 8.094, 4.483], [7.71, 7.016, 10.036], [0.87, 9.443, 1.445], [6.169, 3.58, 5.024], [9.626, 3.797, 11.08], [8.849, 7.571, 6.884], [8.447, 10.498, 8.394], [8.574, 10.956, 5.02], [4.106, 5.875, 3.356], [5.961, 6.423, 7.128], [3.697, 1.878, 4.031], [1.039, 0.529, 5.373], [1.52, 4.422, 4.63], [3.029, 9.626, 3.807], [7.292, 4.065, 8.806], [4.85, 8.533, 1.102], [3.311, 0.389, 0.985], [3.178, 7.263, 6.418], [3.637, 9.196, 9.118], [6.43, 0.184, 2.583]]}}, "run_times": ["melt and quench on the learned potential PET-MAD-S 1.6 (with VASP's single points, to correct its pressure), 6 runs (98 to 100 atoms): 10,811 to 11,096 s each on 4 vCPUs (AMD EPYC).", "r²SCAN+rVV10 relaxation in VASP, 6 runs (98 to 100 atoms): 529 to 1,384 s each on 16 vCPUs (AMD EPYC, Intel Xeon).", "r²SCAN response to a field in VASP, 4 runs (100 atoms): 1,997 to 4,477 s each on 16 vCPUs (AMD EPYC, Intel Xeon).", "r²SCAN+rVV10 force constants in VASP, 4 runs (100 atoms): 585 to 996 s each on 16 vCPUs (AMD EPYC).", "r²SCAN+rVV10 elastic constants in VASP, 6 runs (98 to 100 atoms): 1,057 to 2,048 s each on 16 vCPUs (AMD EPYC, Intel Xeon).", "HSE06 levels in VASP, 4 runs (100 atoms): 374 to 1,035 s each on 16 vCPUs (AMD EPYC, Intel Xeon).", "r²SCAN optical spectrum in VASP, 4 runs (100 atoms): 812 to 1,694 s each on 16 vCPUs (AMD EPYC, Intel Xeon).", "r²SCAN response to a field in VASP (again, by damped steps, as the Born charges had missed their sum rule) (100 atoms): 5,058 s on 16 vCPUs (AMD EPYC)."]}